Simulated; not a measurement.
{"formula": "CaPt5", "space_group": "P6/mmm", "property": "relaxed structure and formation energy", "method": {"name": "r²SCAN", "program": "our DFT code", "known_error": "On alloys and other crystals with few anions or none in our tests, it missed measured formation enthalpies by 0.05 eV per atom and volumes by 1.5% on average."}, "notes": ["A learned potential took the relaxation's first steps, and DFT finished it. No distortion of lower symmetry was looked for, except any that an order of spins or orbitals brings, so the crystal may be unstable against one.", "The values with spin–orbit coupling rest on a further run, with no atom moved. All the others leave it out. In our tests on six compounds, our DFT code and VASP differed by 0.01 eV per atom on average in the coupling's effect on the formation energy.", "The hull is built from a list of measured and predicted phases of these elements, in the same method. Most of those were relaxed by a learned potential and then loosely by DFT, which in a few left the potential's cell as it was.", "In our tests the cohesive energies of 22 transition metals missed by 0.4 eV per atom on average, and a compound carries its elements' errors in proportion.", "The states at the Fermi level are averaged over about 0.1 eV.", "A label such as Pt1 counts that element's sites, in the structure's order.", "The formation energy is relative to fcc Ca and fcc Pt."], "caution": "Some of these results are doubtful; see the notes after them.", "values": {"formation_energy_eV_per_atom": -0.59, "energy_above_hull_meV_per_atom": 0, "cohesive_energy_eV_per_atom": 5.67, "band_gap_eV": 0.0, "states_at_fermi_level_per_eV_per_atom": 0.52, "unenhanced_sommerfeld_coefficient_mJ_per_K2_per_mol_of_atoms": 1.23, "density_g_per_cm3": 15.5, "volume_Å3_per_atom": 18.14, "magnetic_order": "none", "formation_energy_with_spin_orbit_eV_per_atom": -0.567, "band_gap_with_spin_orbit_eV": 0.0, "states_at_fermi_level_with_spin_orbit_per_eV_per_atom": 0.49, "dimensions_of_bonding": 3, "is_polar": false, "nearest_neighbours_Å": {"Pt–Pt": 2.68, "Ca–Pt": 3.09}, "neighbours": {"Ca": "18 Pt (6 at 3.09 and 12 at 3.46 Å)", "Pt1": "9 Pt (6 at 2.68 and 3 at 3.09 Å) and 3 Ca at 3.09 Å", "Pt2": "8 Pt at 2.68 Å and 4 Ca at 3.46 Å [distorted icosahedron]"}, "lowest_mixture_of_other_formulas": [{"formula": "Ca2Pt7", "space_group": "R-3m", "share_of_atoms": 0.75, "formation_energy_eV_per_atom": -0.75, "structure_is_by_analogy": true}, {"formula": "Pt", "share_of_atoms": 0.25}], "energy_above_that_mixture_meV_per_atom": -27}, "structure": {"cell": {"a": 5.353, "c": 4.386}, "sites": [["Ca", "1a", 0, 0, 0], ["Pt", "2c", "1/3", "2/3", 0], ["Pt", "3g", 0.5, 0, 0.5]], "relaxed_in": "r²SCAN", "before_relaxation": {"source": "a calculated one from the Materials Project", "space_group": "P6/mmm", "cell": {"a": 5.356, "c": 4.394}, "sites": [["Ca", "1a", 0, 0, 0], ["Pt", "2c", "1/3", "2/3", 0], ["Pt", "3g", 0.5, 0, 0.5]]}}, "notes_on_the_results": {"notes": ["Another structure of this formula, one built by analogy with a form of CaNi₅, in space group Imma, lies 2 meV per atom above the crystal, which counts as a tie, and has nearly the same volume.", "The relaxed crystal is itself among the listed phases, one from the Materials Project, and the Materials Project or the COD lists a sample in its space group.", "No lower state came from starting with parallel spins."]}, "run_times": {"relaxation_and_ground_state": ["Our DFT code, r²SCAN single point, 5 runs (6 atoms): from 2 s (392 k-points, light settings) to 42 s (392 k-points, spin-polarised, light settings) on 4 vCPUs, summing to 73 s.", "Our DFT code, r²SCAN relaxation, 2 runs (6 atoms, 4 steps): 11 s (441 k-points) and 17 s (891 k-points) on 4 vCPUs (AMD EPYC).", "Our DFT code, r²SCAN single point with band energies (6 atoms, 576 k-points, bands at 166 k-points): 9 s on 4 vCPUs (AMD EPYC).", "Our DFT code, r²SCAN single point with density of states (6 atoms, 252 k-points, 2,016-point k-mesh for the density of states): 6 s on 4 vCPUs (AMD EPYC).", "Our DFT code, r²SCAN+SOC single point with density of states (6 atoms, 252 k-points, 2,016-point k-mesh for the density of states): 22 s on 16 vCPUs (AMD EPYC).", "Together these used 14 vCPU-minutes."]}}